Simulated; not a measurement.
{"formula": "SiAs2", "space_group": "Pbam", "property": "large polarons", "method": {"name": "r²SCAN+rVV10, by Fröhlich's model and Feynman's solution of it, from the band masses, the Born charges and the vibrations at Γ, with the response to a field in r²SCAN", "program": "dft", "known_error": "In our tests on six simple semiconductors and halides, the electrons' coupling lay within 20% of the value that follows from measurements in five (listed by Devreese, arXiv:cond-mat/0004497) and was half of it in CuCl (whose measured phonon we took from memory), and holes, edges of d or f bands and compounds of Pb, Bi or Po weren't tested."}, "notes": ["Spin–orbit coupling is left out. Where an edge is made of the levels of As, other than s levels, it can change that carrier's mass severalfold, and the other values change with the mass.", "Masses are in electron masses, at the polar phonons' energy from each band edge, and α is the Fröhlich coupling. The model leaves out short-range forces, which can trap a carrier whatever its α.", "Here k is in the reciprocal vectors of the cell that is given.", "The remaining notes are on the crystal's structure and ground state.", "The gap in r²SCAN+rVV10 is typically 20 to 30% too narrow, by our tests."], "caution": "Some of these results are doubtful; see the notes after them.", "structure": {"cell": {"a": 10.171, "b": 15.047, "c": 3.65}, "sites": [["Si", "4g", 0.0918, 0.1462, 0], ["Si", "4h", 0.1897, 0.7641, 0.5], ["As", "4g", 0.1671, 0.2942, 0], ["As", "4g", 0.2277, 0.5449, 0], ["As", "4h", 0.0472, 0.8896, 0.5], ["As", "4h", 0.0983, 0.6141, 0.5]], "relaxed_in": "r²SCAN+rVV10", "starting_structure": "a calculated one from the Materials Project"}, "values": {"electron_frohlich_coupling": 0.07, "electron_polaron_binding_meV": 2.6, "electron_polaron_mass_m_e": 0.3, "hole_frohlich_coupling": 0.07, "hole_polaron_binding_meV": 2.7, "hole_polaron_mass_m_e": 0.46, "mean_longitudinal_polar_phonon_meV": 38}, "ground_state": {"method": "r²SCAN+rVV10", "program": "dft", "energy_above_hull_meV_per_atom": 0, "magnetic_order": "none"}, "notes_on_the_results": {"notes": ["ε∞ is 10.25 and ε₀ is 10.8, and 1/ε∞ − 1/ε₀, as a mean over directions, is 0.00525. The longitudinal polar modes that screen most lie between 17 and 50 meV.", "Electrons, at a point near k = (0.38, 0, 0): the conductivity mass is 0.29, and α uses ⟨√m⟩² = 0.42. Summed over the polar modes, α is 0.07, and with a mean phonon of 37 meV the length √(ħ/2mω) is 15.5 Å. The polaron is bound by 2.6 meV, and its mass is 0.30. With the band's anisotropy, the coupling adds to the polaron's mass, to first order, as α = 0.10 would in a round band. By direction and band, the masses run from about 0.12 to 2.6 or more, so one mass stands for them only roughly. Another valley at a point near k = (0, 0, 0.34), 0.09 eV further from the gap, is left out.", "Holes, at Γ: the conductivity mass is 0.45, and α uses ⟨√m⟩² = 0.52. Summed over the polar modes, α is 0.07, and with a mean phonon of 38 meV the length √(ħ/2mω) is 13.8 Å. The polaron is bound by 2.7 meV, and its mass is 0.46. With the band's anisotropy, the coupling adds to the polaron's mass, to first order, as α = 0.09 would in a round band. By direction and band, the masses run from about 0.20 to 1.1 or more, so one mass stands for them only roughly.", "Each band within 0.12 eV of an edge is calculated out to 0.4 Å⁻¹ from it, and interpolated smoothly between the calculated directions. The conductivity mass is from the carriers' mean squared speed in those bands, by Boltzmann's weights. Their kT is set to two fifths of the phonons' energy, so that a parabolic band's current would be carried at that energy.", "For the coupling and the range of masses, a band is taken as a parabola in each direction, which understates α and the polaron's mass where it flattens further out. Where it doesn't reach the phonons' energy, the parabola is fitted where it comes nearest to that, and is rough. In the coupling, a split-off band counts by its Boltzmann factor at 300 K, or is left out if it's over 0.04 eV away and flat in some direction. A polaron's mass is the conductivity mass times the factor that Feynman's whole solution gives for the ellipsoid that best fits its band.", "The lowest vibration at Γ, at 20 cm⁻¹, is too near zero to tell whether the crystal would distort.", "With so narrow a calculated gap, ε∞ and a light band's mass can be far off, and the polarons' values with them."]}, "run_times": {"this_property": ["r²SCAN+rVV10 finite-difference Γ-point phonons with their ground state (24 atoms, 40 k-points): 6.1 min on 16 vCPUs (AMD EPYC).", "r²SCAN DFPT permittivity and Born charges with their ground state (24 atoms, 40 k-points, further k-points of its own for the field's response): 92 s on 16 vCPUs (AMD EPYC).", "r²SCAN+rVV10 single point with band energies, 5 runs (24 atoms, 20 k-points): from 9 s (bands at 7 k-points) to 40 s (bands at 99 k-points) on 16 vCPUs (AMD EPYC), summing to 94 s.", "r²SCAN+rVV10 single point with band energies (24 atoms, 20 k-points, bands at 1 k-point): 20 s on 4 vCPUs (AMD EPYC).", "Together these used 2.5 vCPU-hours."]}}